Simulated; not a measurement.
{"formula": "Tl3ZnCl5", "space_group": "I4/mcm", "property": "relaxed structure and formation energy", "method": {"name": "r²SCAN+rVV10", "program": "our DFT code"}, "notes": ["A learned potential took the relaxation's first steps, and DFT finished it. No distortion of lower symmetry was looked for, except any that an order of spins or orbitals brings, so the crystal may be unstable against one.", "The values with spin–orbit coupling rest on a further run, with no atom moved. All the others leave it out. In our tests on six compounds, our DFT code and VASP differed by 0.01 eV per atom on average in the coupling's effect on the formation energy.", "The hull is built from a list of measured and predicted phases of these elements, in the same method. Most of those were relaxed by a learned potential and then loosely by DFT, which in a few left the potential's cell as it was.", "Without spin–orbit coupling, which lowers free atoms of Tl, Pb, Bi and Po, the cohesive energy is too high.", "A label such as Tl1 counts that element's sites, in the structure's order.", "The formation energy is relative to hcp Tl, hcp Zn and Cl₂ molecules.", "Our list of phases has no other structure of this formula, so none was compared.", "Without spin–orbit coupling, the gap in r²SCAN+rVV10 of a halide of Tl or Pb is typically about 10% too narrow.", "With spin–orbit coupling a gap in r²SCAN+rVV10 is usually too narrow, so it needn't be nearer the real one than the gap without."], "structure": {"cell": {"a": 8.251, "c": 14.375}, "sites": [["Tl", "4a", 0, 0, 0.25], ["Tl", "8h", 0.1561, 0.6561, 0], ["Zn", "4b", 0, 0.5, 0.25], ["Cl", "4c", 0, 0, 0], ["Cl", "16l", 0.1542, 0.6542, 0.3451]], "relaxed_in": "r²SCAN+rVV10", "before_relaxation": {"source": "a calculated one from the Alexandria database", "space_group": "I4/mcm", "cell": {"a": 8.554, "c": 14.685}, "sites": [["Tl", "4a", 0, 0, 0.25], ["Tl", "8h", 0.1639, 0.6639, 0], ["Zn", "4b", 0, 0.5, 0.25], ["Cl", "4c", 0, 0, 0], ["Cl", "16l", 0.1499, 0.6499, 0.3448]]}}, "values": {"formation_energy_eV_per_atom": -1.317, "energy_above_hull_meV_per_atom": 0, "cohesive_energy_eV_per_atom": 3.02, "band_gap_eV": 3.55, "gap_is_direct": true, "least_direct_gap_eV": 3.55, "density_g_per_cm3": 5.81, "volume_Å3_per_atom": 27.18, "magnetic_order": "none", "formation_energy_with_spin_orbit_eV_per_atom": -1.256, "band_gap_with_spin_orbit_eV": 3.29, "least_direct_gap_with_spin_orbit_eV": 3.29, "dimensions_of_bonding": 3, "is_polar": false, "nearest_neighbours_Å": {"Zn–Cl": 2.26, "Tl–Cl": 3.12}, "neighbours": {"Tl1": "10 Cl (8 at 3.41 and 2 at 3.59 Å)", "Tl2": "8 Cl (2 at 3.12, 2 at 3.14 and 4 at 3.39 Å) and 1 Tl at 3.64 Å", "Zn": "4 Cl at 2.26 Å [ZnCl₄ tetrahedron]", "Cl1": "6 Tl (4 at 3.12 and 2 at 3.59 Å)", "Cl2": "1 Zn at 2.26 Å and 5 Tl (1 at 3.14, 2 at 3.39 and 2 at 3.41 Å)"}, "lowest_mixture_of_other_formulas": [{"formula": "Tl2ZnCl4", "space_group": "P2_1/m", "share_of_atoms": 0.778, "formation_energy_eV_per_atom": -1.335, "structure_is_by_analogy": true}, {"formula": "TlCl", "space_group": "Pm-3m", "share_of_atoms": 0.222, "formation_energy_eV_per_atom": -1.214, "structure_is_from": "the Materials Project"}], "energy_above_that_mixture_meV_per_atom": -9}, "notes_on_the_results": {"notes": ["Through its 10 Cl, Tl1 shares faces with 8 Tl, edges with 4 Tl and 4 Zn, and corners with 10 Tl. Through its 8 Cl, Tl2 shares faces with 9 Tl, edges with 2 Zn, and corners with 6 Tl and 2 Zn. Through its 4 Cl, Zn shares edges with 8 Tl, and corners with 4 Tl.", "The relaxed crystal is itself among the listed phases, one from Alexandria.", "No moments survive from a start with parallel spins.", "The band gap is direct, at the zone-boundary point k = (0, 0, 1). Here k is in the reciprocal axes of the conventional cell."], "on_the_method": {"known_error": "On compounds with a large volume per atom in our tests, it missed measured formation enthalpies by 0.06 eV per atom and volumes by 1.7% on average. Its competing phases and elements may have used any of our builds. Put on one zero, their energies agreed within 0.13 meV per atom in nine of ten, but about one magnetic run in fifty ended in another state."}}, "run_times": {"relaxation_and_ground_state": ["The learned potential PET-MAD, first guess at the structure, which DFT may not use (18 atoms): 12 s on 4 vCPUs (Intel Xeon).", "Our DFT code, r²SCAN+rVV10 single point, 2 runs (18 atoms, 16 k-points): 8 s and 25 s (spin-polarised) on 4 vCPUs (Intel Xeon).", "Our DFT code, r²SCAN+rVV10 relaxation (18 atoms, 16 k-points, 7 steps): 22 s on 4 vCPUs (Intel Xeon).", "Our DFT code, r²SCAN+rVV10 relaxation (18 atoms, 75 k-points, 2 steps): 8 s on 16 vCPUs (Intel Xeon).", "Our DFT code, r²SCAN+rVV10 single point with band energies (18 atoms, 3×3×3 k-mesh, bands at 38 k-points): 15 s on 16 vCPUs (Intel Xeon).", "Our DFT code, r²SCAN+rVV10 single point with band energies, 2 runs (18 atoms, 3×3×3 k-mesh): 12 s (bands at 6 k-points) and 15 s (bands at 11 k-points) on 4 vCPUs (Intel Xeon).", "Our DFT code, r²SCAN+rVV10+SOC single point with band energies, 2 runs (18 atoms, 16 k-points): 21 s (bands at 9 k-points) and 23 s (with a search for the band edges over many further k-points) on 16 vCPUs.", "Together these used 24 vCPU-minutes."]}}